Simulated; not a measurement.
{"material": "P6₃/mmc Zn(0001) on Cmcm ScSi(111)", "family": "joints between two conductors", "design": {"substrate": "ScSi", "film": "Zn", "fit": 1}, "method": "One abrupt interface between two stoichiometric slabs in vacuum, at 0 K, with the film strained to the substrate. Indices are on the axes of each space group's standard setting. Each crystal was relaxed beforehand in r²SCAN+rVV10 in VASP. The learned potential PET-MAD ranked its faces and endings, and with D3 chose the arrangement, and but for magnetic metals and some other magnets set the film's thinning and inner displacements and each slab's far face, which DFT holds as they are. r²SCAN+rVV10 in our DFT code (PAW, 480 eV, dipole correction) relaxed up to 6 Å on each side of the interface, and the same atoms of each slab alone, for up to three pairs of endings. The values are those of the pair with the highest work of separation less the cost of its two cuts, which is the potential's less what the bare slabs gain in DFT.", "check_against_measurements": {"summary": "The works were compared with published values for 30 pairs. The 6 pairs of solid elements, whose values rest on estimated surface energies, were 0.27 J/m² off (root mean square), but the 24 of a metal on a carbide, nitride or boride, mostly measured as liquid drops and then raised by 28% (the median by which the solid metals' calculated surface energies exceed their liquids' measured surface tensions), were 1.3 J/m² too high on average, and their differences hardly beat predicting none (1.15 against 1.26 J/m²). The work functions of 41 faces, nearly all of elements, were 0.31 eV off, and 0.11 eV too low on average. Works between other compounds, and the distance, are unchecked. About a fifth of the library was added after this comparison: most of its magnets, ordered alloys and semimetals, every crystal of over 24 atoms, and those with Pr, Nd or a noble gas.", "properties": {"work of separation": {"bar": "missed, with an error in a change of 1.18 J/m², against a bar of 0.45 and 1.44 for predicting no change", "least_change_taken_as_resolved": "1.45 J/m²"}, "contact potential": {"bar": "missed, with an error in a change of 0.41 eV, against a bar of 0.30 and 0.82 for predicting no change", "least_change_taken_as_resolved": "0.45 eV"}}}, "warnings": ["Nothing tests how far the two crystals would react in time, or whether this interface could be grown. Other faces, endings or oxygen contents can give very different values."], "substrate": {"formula": "ScSi", "space_group": "Cmcm", "lattice_lengths_A": [3.986, 9.885, 3.663], "face": "(111)", "cells_in_the_ending": 1, "outer_planes_before_relaxing": "ScSi, ScSi at 0.8 Å, ScSi at 2.7 Å", "on_the_relaxed_bare_face": "each element's outermost atom lies at a depth of 0.0 Å for Si and 0.3 Å for Sc", "bare_work_function_eV": 4.13}, "film": {"formula": "Zn", "space_group": "P6_3/mmc", "lattice_lengths_A": [2.628, 2.628, 4.727], "face": "(0001)", "cells_in_the_ending": 1, "outer_planes_before_relaxing": "Zn, Zn at 2.4 Å", "note": "The lattice lengths are the unstrained crystal's, and the bare levels the strained film's.", "bare_work_function_eV": 4.29}, "fit": "14 cells of Zn(0001) on 3 of ScSi(111), with [1-210] along [1-10], in 83.2 Å² and 130 atoms; the film is strained by +2.0% and −2.5% in the plane and +1.1% along its normal", "values": {"work_of_separation_J_per_m2": 1.51, "shortest_distance_across_A": 2.41, "contact_potential_eV": 0.16}, "standard_errors": {}, "definitions": {"work_of_separation_J_per_m2": "The energy to part the interface into two relaxed slabs, with the film still strained.", "shortest_distance_across_A": "The shortest distance between an atom of the substrate and one of the film.", "contact_potential_eV": "The film's work function less the substrate's, on the bare faces that join."}, "search": ["the learned potential PET-MAD, with D3's dispersion, relaxed 32 placings, and has a work of separation of 1.89 J/m² for this one", "ScSi ends, before relaxing and in one cell of its face, in ScSi, ScSi at 0.8 Å, ScSi at 2.7 Å", "Zn ends, before relaxing and in one cell of its face, in Zn, Zn at 2.4 Å"], "other_endings": [], "bonding": "shortest distance across 2.41 Å (Zn–Si, the film's atom first); contacts within 1.17 times their covalent radii and 0.7 Å of both atoms' shortest: Zn–Si 10.8 per nm² at 2.41–2.71 Å, Zn–Sc 25.2 per nm² at 2.82–3.17 Å", "structure": {"cell_A": [[5.329, 0.0, 0.0], [-0.857, 15.612, 0.0], [0.0, 0.0, 35.84]], "symbols": "Si Sc Sc Si Si Sc Sc Si Si Sc Sc Si Si Sc Sc Si Si Sc Sc Si Si Sc Sc Si Si Sc Sc Si Si Sc Sc Si Si Sc Sc Si Si Sc Sc Si Si Sc Sc Si Si Sc Sc Si Si Sc Sc Si Si Sc Sc Si Si Sc Sc Si Zn Zn Zn Zn Zn Zn Zn Zn Zn Zn Zn Zn Zn Zn Zn Zn Zn Zn Zn Zn Zn Zn Zn Zn Zn Zn Zn Zn Zn Zn Zn Zn Zn Zn Zn Zn Zn Zn Zn Zn Zn Zn Zn Zn Zn Zn Zn Zn Zn Zn Zn Zn Zn Zn Zn Zn Zn Zn Zn Zn Zn Zn Zn Zn Zn Zn Zn Zn Zn Zn", "substrate_atoms": 60, "positions_from_the_learned_potential_A": [[4.41, 0.49, 6.5], [0.39, 2.99, 6.81], [3.17, 5.09, 7.32], [3.05, 2.29, 7.33], [4.44, 3.15, 9.17], [4.28, 0.39, 9.3], [1.69, 2.42, 9.87], [2.99, 4.87, 10.04], [2.98, 0.5, 11.74], [4.26, 2.95, 11.89], [1.7, 4.97, 12.47], [1.5, 2.22, 12.62], [2.94, 3.07, 14.33], [2.78, 0.3, 14.47], [0.15, 2.33, 15.04], [1.47, 4.76, 15.17], [1.43, 0.48, 16.85], [2.68, 2.9, 17.11], [0.16, 4.96, 17.61], [-0.05, 2.23, 17.77], [0.57, 5.7, 6.5], [1.88, 8.2, 6.81], [4.66, 10.29, 7.32], [4.54, 7.5, 7.33], [0.6, 8.35, 9.17], [0.44, 5.6, 9.3], [3.18, 7.62, 9.87], [4.48, 10.07, 10.04], [4.47, 5.71, 11.74], [0.42, 8.16, 11.89], [3.2, 10.18, 12.47], [2.99, 7.42, 12.62], [4.47, 8.28, 14.31], [4.27, 5.5, 14.44], [1.68, 7.54, 15.0], [3.05, 9.99, 15.22], [2.95, 5.65, 16.8], [4.34, 8.03, 17.02], [1.86, 10.14, 17.73], [1.61, 7.41, 17.66], [2.06, 10.9, 6.5], [3.37, 13.4, 6.81], [0.83, 15.5, 7.32], [0.71, 12.7, 7.33], [2.09, 13.56, 9.17], [1.93, 10.8, 9.3], [-0.65, 12.83, 9.87], [0.64, 15.27, 10.04], [0.63, 10.91, 11.74], [1.91, 13.36, 11.89], [-0.64, 15.38, 12.47], [4.48, 12.63, 12.62], [0.63, 13.47, 14.35], [0.47, 10.71, 14.5], [3.19, 12.73, 15.11], [4.48, 15.17, 15.17], [4.56, 10.84, 16.98], [0.51, 13.33, 17.12], [3.18, 15.41, 17.57], [3.13, 12.7, 17.87], [1.73, 0.5, 29.34], [1.77, 1.99, 26.95], [1.76, 0.51, 24.65], [1.88, 1.91, 21.75], [1.63, 0.65, 19.35], [0.46, 2.73, 29.34], [0.51, 4.22, 26.95], [0.49, 2.74, 24.65], [0.66, 4.15, 22.44], [1.16, 3.22, 19.73], [0.73, 11.65, 29.34], [0.78, 13.14, 26.95], [0.77, 11.66, 24.65], [0.77, 13.15, 22.15], [0.52, 11.83, 19.74], [-0.53, 13.88, 29.34], [-0.48, 15.37, 26.95], [-0.5, 13.89, 24.65], [-0.41, 15.41, 22.35], [-0.71, 14.01, 19.73], [4.39, 0.5, 29.34], [4.44, 1.99, 26.95], [4.42, 0.51, 24.65], [4.51, 2.03, 22.32], [4.3, 0.51, 20.3], [3.13, 2.73, 29.34], [3.17, 4.22, 26.95], [3.16, 2.74, 24.65], [3.21, 4.24, 22.31], [3.75, 2.93, 19.81], [0.6, 7.19, 29.34], [0.65, 8.68, 26.95], [0.63, 7.2, 24.65], [0.59, 8.61, 22.48], [0.3, 7.46, 19.73], [4.66, 9.42, 29.34], [4.71, 10.91, 26.95], [4.69, 9.43, 24.65], [-0.59, 10.86, 22.06], [4.53, 9.73, 19.31], [3.4, 11.65, 29.34], [3.45, 13.14, 26.95], [3.43, 11.66, 24.65], [3.48, 13.21, 22.18], [3.12, 11.63, 20.17], [2.13, 13.88, 29.34], [2.18, 15.37, 26.95], [2.17, 13.89, 24.65], [2.17, 15.38, 22.49], [1.93, 14.03, 19.87], [4.53, 4.96, 29.34], [4.58, 6.45, 26.95], [4.56, 4.97, 24.65], [4.58, 6.46, 22.46], [4.91, 5.14, 20.37], [3.26, 7.19, 29.34], [3.31, 8.68, 26.95], [3.29, 7.2, 24.65], [3.27, 8.64, 22.29], [3.09, 7.7, 19.71], [2.0, 9.42, 29.34], [2.05, 10.91, 26.95], [2.03, 9.43, 24.65], [2.07, 10.97, 22.54], [1.59, 9.64, 20.46], [1.86, 4.96, 29.34], [1.91, 6.45, 26.95], [1.89, 4.97, 24.65], [1.88, 6.35, 21.61], [2.63, 5.2, 19.2]], "relaxed_positions_A": [[4.41, 0.49, 6.5], [0.39, 2.99, 6.81], [3.17, 5.09, 7.32], [3.05, 2.29, 7.33], [4.44, 3.15, 9.17], [4.28, 0.39, 9.3], [1.69, 2.42, 9.87], [2.99, 4.87, 10.04], [2.98, 0.5, 11.74], [4.26, 2.95, 11.89], [1.7, 4.97, 12.47], [1.5, 2.22, 12.62], [2.94, 3.07, 14.34], [2.77, 0.32, 14.48], [0.17, 2.35, 15.05], [1.46, 4.78, 15.18], [1.43, 0.52, 16.87], [2.66, 2.94, 17.13], [0.17, 5.0, 17.63], [-0.05, 2.26, 17.79], [0.57, 5.7, 6.5], [1.88, 8.2, 6.81], [4.66, 10.29, 7.32], [4.54, 7.5, 7.33], [0.6, 8.35, 9.17], [0.44, 5.6, 9.3], [3.18, 7.62, 9.87], [4.48, 10.07, 10.04], [4.47, 5.71, 11.74], [0.42, 8.16, 11.89], [3.2, 10.18, 12.47], [2.99, 7.42, 12.62], [4.47, 8.29, 14.32], [4.25, 5.53, 14.46], [1.71, 7.55, 15.0], [3.06, 10.01, 15.26], [2.95, 5.68, 16.83], [4.35, 8.09, 17.03], [1.88, 10.16, 17.77], [1.63, 7.44, 17.64], [2.06, 10.9, 6.5], [3.37, 13.4, 6.81], [0.83, 15.5, 7.32], [0.71, 12.7, 7.33], [2.09, 13.56, 9.17], [1.93, 10.8, 9.3], [-0.65, 12.83, 9.87], [0.64, 15.27, 10.04], [0.63, 10.91, 11.74], [1.91, 13.36, 11.89], [-0.64, 15.38, 12.47], [4.48, 12.63, 12.62], [0.64, 13.47, 14.36], [0.46, 10.72, 14.52], [3.22, 12.74, 15.11], [4.46, 15.2, 15.2], [4.59, 10.88, 17.05], [0.51, 13.37, 17.15], [3.18, 15.44, 17.62], [3.12, 12.72, 17.87], [1.68, 0.53, 29.48], [1.73, 2.02, 27.1], [1.72, 0.54, 24.79], [1.83, 1.94, 21.83], [1.55, 0.64, 19.36], [0.42, 2.76, 29.48], [0.47, 4.25, 27.1], [0.45, 2.77, 24.79], [0.62, 4.17, 22.54], [1.14, 3.22, 19.75], [0.69, 11.68, 29.48], [0.74, 13.18, 27.1], [0.72, 11.69, 24.79], [0.74, 13.18, 22.27], [0.53, 11.82, 19.79], [-0.57, 13.91, 29.48], [-0.52, 15.41, 27.1], [-0.54, 13.92, 24.79], [-0.46, 15.43, 22.49], [-0.75, 13.98, 19.77], [4.35, 0.53, 29.48], [4.4, 2.02, 27.1], [4.38, 0.54, 24.79], [4.45, 2.04, 22.43], [4.27, 0.51, 20.38], [3.08, 2.76, 29.48], [3.13, 4.25, 27.1], [3.12, 2.77, 24.79], [3.18, 4.26, 22.41], [3.76, 2.94, 19.85], [0.56, 7.22, 29.48], [0.61, 8.72, 27.1], [0.59, 7.23, 24.79], [0.59, 8.64, 22.59], [0.42, 7.47, 19.73], [4.62, 9.45, 29.48], [4.67, 10.95, 27.1], [4.65, 9.46, 24.79], [-0.61, 10.88, 22.17], [4.54, 9.71, 19.4], [3.36, 11.68, 29.48], [3.41, 13.18, 27.1], [3.39, 11.69, 24.79], [3.44, 13.24, 22.28], [3.16, 11.67, 20.2], [2.09, 13.91, 29.48], [2.14, 15.41, 27.1], [2.12, 13.92, 24.79], [2.13, 15.41, 22.58], [1.89, 14.03, 19.93], [4.49, 4.99, 29.48], [4.53, 6.49, 27.1], [4.52, 5.0, 24.79], [4.56, 6.47, 22.57], [4.91, 5.19, 20.42], [3.22, 7.22, 29.48], [3.27, 8.72, 27.1], [3.25, 7.23, 24.79], [3.27, 8.66, 22.43], [3.17, 7.63, 19.73], [1.96, 9.45, 29.48], [2.01, 10.95, 27.1], [1.99, 9.46, 24.79], [2.04, 10.99, 22.62], [1.66, 9.62, 20.53], [1.82, 4.99, 29.48], [1.87, 6.49, 27.1], [1.85, 5.0, 24.79], [1.88, 6.41, 21.71], [2.61, 5.19, 19.25]], "largest_force_eV_per_A": 0.027}, "run_times": ["structure search with the learned potential PET-MAD and D3 (130 atoms): 249 s on 16 vCPUs (AMD EPYC).", "r²SCAN+rVV10 relaxation of a slab in our DFT code, 3 runs (60 to 130 atoms): 62 to 327 s each on 16 vCPUs (AMD EPYC, Intel Xeon).", "r²SCAN+rVV10 single point of a slab in our DFT code, 3 runs (60 to 130 atoms): 35 to 226 s each on 16 vCPUs (AMD EPYC, Intel Xeon)."]}